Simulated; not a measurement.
{"formula": "VRh3Pt12", "space_group": "P4/mmm", "property": "Bader charges", "method": {"name": "r²SCAN, with Bader's analysis of the density", "program": "our DFT code", "known_error": "In our tests on over 100 crystals, our DFT code's and VASP's mean charges of an element differed by 0.01 e in the median, and by about 0.3 e at most, in perchlorates, where our DFT code's match a calculation with all the electrons."}, "notes": ["Sites are numbered by element in the order of the structure's list, and are given only where an element's atoms differ by 0.05 e or more.", "A Bader charge is not an oxidation state: in a salt it's usually smaller, and in an alloy it also counts how the atoms share the space.", "Our own script averages the atoms' charges, and gives any maximum of the density on a bond between two like atoms of a non-metal or metalloid to those atoms.", "Electrons between the atoms, as in an electride, count as an atom's unless the density has a maximum there.", "The values leave out spin–orbit coupling.", "The remaining notes are on the crystal's structure and ground state.", "r²SCAN can give a metal moments that are too large, or that the real one lacks, and can choose the wrong order."], "values": {"mean_charges_e": {"V": 1.43, "Rh": 0.26, "Pt": -0.18}, "charges_of_unlike_sites_e": {"Pt1": -0.39, "Pt2": -0.09, "Pt3": -0.12, "Pt4": -0.28, "Pt5": -0.09}, "mean_basin_volumes_Å3": {"V": 9.0, "Rh": 13.5, "Pt": 15.7}}, "structure": {"cell": {"a": 3.901, "c": 15.653}, "sites": [["V", "1a", 0, 0, 0], ["Rh", "1b", 0, 0, 0.5], ["Rh", "2g", 0, 0, 0.2519], ["Pt", "1c", 0.5, 0.5, 0], ["Pt", "1d", 0.5, 0.5, 0.5], ["Pt", "2h", 0.5, 0.5, 0.248], ["Pt", "4i", 0, 0.5, 0.1219], ["Pt", "4i", 0, 0.5, 0.3749]], "relaxed_in": "r²SCAN", "starting_structure": "a calculated one from the Alexandria database"}, "ground_state": {"method": "r²SCAN", "program": "our DFT code", "energy_above_hull_meV_per_atom": 32, "magnetic_order": "ferrimagnetic"}, "run_times": {"this_property": ["Our DFT code, r²SCAN single point with Bader charges (16 atoms, 864 k-points, spin-polarised): 2.5 min on 16 vCPUs (Intel Xeon)."]}}